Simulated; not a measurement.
{"subject": "Diffusion of one Ru adatom on bare MgO(100)", "series": ["Adatoms on bare MgO(100), in which the adatom changes", "Ru adatoms on bare faces of compounds and semiconductors, in which the substrate changes"], "substrate": "The cell has Mg₄₈O₄₈ and one adatom, in 11.87 × 11.87 Å at 90°, and is 19.7 Å high. The slab was cut from the bulk crystal, with 3 planes, of which the lowest is held. Its back is bare. Its lattice constants are r²SCAN+rVV10's. The clean slab was relaxed in each semilocal method, also from one random shake, which found nothing lower by over 0.02 eV.", "method": {"r²SCAN+rVV10": "Plane-wave PAW in the DFT code, with a cutoff of 570 eV (the middle of a smooth one), 2 × 2 k-points shifted off Γ, Gaussian smearing of 0.01 eV extrapolated to zero, and a dipole correction. Spin is collinear, with a free moment. Each site and saddle is converged to 0.03 eV/Å on DFT's own forces, and each saddle's DFT curvature along its path is negative or nearly zero, unless a doubt says otherwise. Forces had an SCF tolerance of 1e-6 eV an atom, which is looser than the default. Each energy had the default, and the program's search for lower electronic states.", "rev-vdW-DF2": "Converged in the same way in the same cell, with a cutoff of 510 eV. Its points began at r²SCAN+rVV10's, and it had no search of its own for other sites or paths.", "PBEsol": "Converged in the same way in the same cell, with a cutoff of 510 eV. Its points began at r²SCAN+rVV10's, and it had no search of its own for other sites or paths.", "HSE06+D3(BJ)": "Single points on r²SCAN+rVV10's structures, at 510 eV, with the search for lower electronic states. D3 has its published weights, under which its coefficients can jump along a path, so the barriers are HSE06's without it. Only each route's highest saddle was repeated.", "search": "The learned potential PET-MAD-S v1.6.0 and then PET-OMat-S v1.0.0, corrected to this case's 14 r²SCAN+rVV10 points, proposed the structures. From 6 unlike places it found 1 site and traced 1 path between sites. Exchange with the surface's atoms isn't covered. Every energy here is DFT's, but which sites a saddle joins, and the stability of each point in other directions, rest on that corrected potential. Routes that stop at a minimum beneath the surface weren't sought.", "left_out": "The energies have no zero-point or thermal part, and no spin–orbit coupling. The cell is neutral, and the surface has no defects but those named."}, "known_errors": ["Against 87 measured barriers on flat faces, mostly of metals, r²SCAN+rVV10's median error is 26% (0.08 eV), more often too high than too low, which misses our mark of 20%. Between cases that share an adatom or a substrate and differ by over 0.1 eV, it has the right order in 169 of 186 pairs, with a mean error of 47% of the mean difference. The measurements have errors too, and those of different laboratories sometimes differ severalfold. Only 9 of them aren't on metals (Ge(001), Si(001), TiO2(110), graphene), and there the median error is 31% (0.09 eV), or 26% in PBEsol.", "Against 26 measured adsorption energies of metal atoms, nearly all on metals, r²SCAN+rVV10's median error is 26% (0.53 eV; always guessing the measured median gives 15%), and it binds too strongly in 21. That misses our mark of 10%.", "A harder search from other starts, begun on another potential, was made for 19 random cases of this sort (4 slower ones, on the less symmetric faces above all, had not ended, and may do worse). It changed 1 of 18 barriers by over 0.03 eV (+0.12 eV), and 3 more had a value in only one of the searches. Rearranged structures are only met by chance, and it met one over 0.1 eV below the usual search's lowest in 4 of those cases. In one its lowest site was 0.1 eV (3%) lower.", "Thicker or wider slabs of this sort weren't tried with an adatom."], "meanings": "An adsorption energy is from the clean slab and the free atom, and is negative where the atom binds. A barrier for hopping is the highest saddle on the lowest route that was found from the adatom's lowest site to a copy of it, less that site's energy. A structure counts as rearranged, and not as a site, if an atom of the slab has left its place, or if the adatom lies over 2 Å below where it would touch the slab from above (by covalent radii).", "doubts": ["Some of these results are doubtful; see the notes after them."], "energies_eV": {"barrier for hopping, in the easiest direction": {"r²SCAN+rVV10": 0.307, "rev-vdW-DF2": 0.563, "PBEsol": 0.568, "HSE06": 0.257}, "adsorption energy": {"r²SCAN+rVV10": -1.332, "rev-vdW-DF2": -1.437, "PBEsol": -1.678, "HSE06+D3(BJ)": -1.296}}, "agreement_between_methods": ["The barrier for hopping spans 0.311 eV among these 4 methods, or 73% of their mean size.", "The adsorption energy spans 0.382 eV among these 4 methods, or 27% of their mean size.", "They agree on the sign of each energy that more than one of them gives."], "rates_per_second": {"about": "At 25, 100, 250 and 400 °C, for crossing one copy of that saddle from the site that its barrier counts from, by transition-state theory with no tunnelling or recrossing. Every method takes r²SCAN+rVV10's prefactors, which treat the adatom alone, on a held slab, as a quantum harmonic oscillator. The prefactors haven't been checked against measurements, and an error of 0.1 eV in a barrier changes a rate 49-fold at 25 °C and 5.6-fold at 400 °C.", "hopping, in the easiest direction": {"prefactor": "2.2e12, 2.2e12, 2.1e12, 2.1e12 (from vibrations of 1.7, 1.7 and 5.8 THz at the site, and 2.6 and 3.1 THz across the saddle)", "r²SCAN+rVV10": "1.4e7, 1.5e8, 2.4e9, 1.1e10", "rev-vdW-DF2": "6.6e2, 5.4e4, 8.1e6, 1.3e8", "PBEsol": "5.5e2, 4.6e4, 7.2e6, 1.2e8", "HSE06": "9.9e7, 7.3e8, 7.2e9, 2.5e10", "fastest_over_slowest": "1.8e5, 1.6e4, 9.9e2, 2.1e2"}}, "routes_in_r²SCAN+rVV10": {"barrier for hopping, in the easiest direction": "Routes of this height span the whole plane. On the corrected potential one of them has 1 move, of 3.0 Å, and advances by (0.0, 3.0) Å."}, "sites_and_saddles_in_r²SCAN+rVV10": {"lowest site": {"nearest_neighbours_A": "1 O at 1.95, 1 Mg at 2.90, 1 Mg at 2.91, 1 Mg at 2.98, 1 Mg at 2.99", "height_over_the_clean_slab's_outermost_atom_A": 1.99, "most_displaced_atom_of_the_slab": "Mg, by 0.10 Å", "adatom's_Bader_charge_e": -0.23, "adatom's_Hirshfeld_moment_muB": 1.9, "cell's_moment_muB": 2.0, "highest_filled_and_lowest_empty_level_at_the_sampled_k_points_from_the_vacuum_eV": {"r²SCAN+rVV10": [-3.57, -2.35], "HSE06+D3(BJ)": [-3.97, -1.98]}, "atoms_around_the_adatom_A": "Ru 0.00 0.00 0.00; O 0.08 -0.01 -1.95; Mg -1.46 1.53 -1.98; Mg -1.46 -1.55 -1.98; Mg 1.62 1.53 -1.98; Mg 1.62 -1.54 -1.98; O -2.90 -0.01 -2.01; O 0.08 2.97 -2.01; O 0.08 -2.99 -2.01; O 3.06 -0.01 -2.01; Mg 0.08 -0.01 -4.13"}, "saddle of the hop": {"energy_over_the_lowest_site_eV": 0.307, "nearest_neighbours_A": "2 O at 2.50, 2 Mg at 2.67", "height_over_the_clean_slab's_outermost_atom_A": 2.09, "most_displaced_atom_of_the_slab": "Mg, by 0.10 Å", "adatom's_Bader_charge_e": -0.14, "adatom's_Hirshfeld_moment_muB": 3.6, "cell's_moment_muB": 4.0, "highest_filled_and_lowest_empty_level_at_the_sampled_k_points_from_the_vacuum_eV": {"r²SCAN+rVV10": [-3.97, -2.93], "HSE06+D3(BJ)": [-3.92, -2.36]}, "adatom's_rough_share_of_the_motion_along_the_path": 0.96, "atoms_around_the_adatom_A": "Ru 0.00 0.00 0.00; O 1.47 0.00 -2.02; O -1.48 0.00 -2.02; Mg 0.00 1.58 -2.15; Mg 0.00 -1.58 -2.15; Mg 2.97 -1.50 -2.11; Mg 2.97 1.50 -2.11; Mg -2.98 -1.50 -2.11; Mg -2.98 1.50 -2.11; O 1.49 2.99 -2.12; O 1.49 -2.99 -2.12; O -1.50 2.99 -2.12; O -1.50 -2.99 -2.12"}}, "clean_surface": {"band_edges_on_a_Γ_centred_2x2_mesh_from_the_vacuum_eV": {"r²SCAN+rVV10": [-5.46, -1.36], "HSE06+D3(BJ)": [-6.11, -1.22]}, "the_same_at_the_k_points_of_the_adatom's_runs,_which_can_miss_the_edges": {"r²SCAN+rVV10": [-5.54, -1.15], "HSE06+D3(BJ)": [-6.19, -1.01]}}, "free_atom": {"moment_muB": {"r²SCAN+rVV10": 4.0, "rev-vdW-DF2": 4.0, "PBEsol": 4.0, "HSE06+D3(BJ)": 4.0}}, "notes_on_the_results": {"doubts": ["In r²SCAN+rVV10, rev-vdW-DF2 and HSE06+D3(BJ) the spin differs between a site and its saddle. The barrier assumes that it changes freely, and a crossing of the two states elsewhere on the path could lie higher."]}, "run_times": ["r²SCAN+rVV10 relaxation of a clean slab (96 atoms): 101 s on 16 vCPUs (AMD EPYC).", "search for sites and paths on the learned potential PET-MAD-S v1.6.0 (97 atoms): 83 s on 8 vCPUs (AMD EPYC).", "r²SCAN+rVV10 single points that steer the search in the DFT code, 4 runs (97 atoms): 143 to 357 s each on 16 vCPUs (AMD EPYC).", "search for sites and paths on the learned potential PET-OMat-S v1.0.0, corrected to the DFT points so far, 3 runs (97 atoms): 91 to 321 s each on 8 vCPUs (AMD EPYC).", "r²SCAN+rVV10 points that settle a minimum, and its search for lower states, in the DFT code (97 atoms): 1,472 s on 16 vCPUs (AMD EPYC).", "r²SCAN+rVV10 points that settle a saddle, and its search for lower states, in the DFT code (97 atoms): 711 s on 16 vCPUs (AMD EPYC).", "r²SCAN+rVV10 single point of a clean slab, with the search for lower states, in the DFT code (96 atoms): 78 s on 16 vCPUs (AMD EPYC).", "r²SCAN+rVV10 states of a free atom in the DFT code (1 atoms): 60 s on 8 vCPUs (AMD EPYC).", "r²SCAN+rVV10 single point of a clean slab, for its band edges, in the DFT code (96 atoms): 11 s on one H200.", "r²SCAN+rVV10 single points for the adatom's vibrations in the DFT code, 2 runs (97 atoms): 409 to 762 s each on 16 vCPUs (AMD EPYC).", "rev-vdW-DF2 relaxation of a clean slab, 2 runs (96 atoms): 23 to 86 s each on 16 vCPUs (AMD EPYC).", "rev-vdW-DF2 single point of a clean slab, with the search for lower states, in the DFT code (96 atoms): 56 s on 16 vCPUs (AMD EPYC).", "rev-vdW-DF2 states of a free atom in the DFT code (1 atoms): 30 s on 8 vCPUs (AMD EPYC).", "rev-vdW-DF2 points that settle a minimum, and its search for lower states, in the DFT code (97 atoms): 774 s on 16 vCPUs (AMD EPYC).", "rev-vdW-DF2 points that settle a saddle, and its search for lower states, in the DFT code (97 atoms): 431 s on 16 vCPUs (AMD EPYC).", "PBEsol relaxation of a clean slab, 2 runs (96 atoms): 11 to 59 s each on 16 vCPUs (AMD EPYC).", "PBEsol single point of a clean slab, with the search for lower states, in the DFT code (96 atoms): 64 s on 16 vCPUs (AMD EPYC).", "PBEsol states of a free atom in the DFT code (1 atoms): 14 s on 8 vCPUs (AMD EPYC).", "PBEsol points that settle a minimum, and its search for lower states, in the DFT code (97 atoms): 1,292 s on 16 vCPUs (AMD EPYC).", "PBEsol points that settle a saddle, and its search for lower states, in the DFT code (97 atoms): 706 s on 16 vCPUs (AMD EPYC).", "HSE06+D3(BJ) single point of a clean slab, with the search for lower states, in the DFT code (96 atoms): 37 s on one H200.", "HSE06+D3(BJ) states of a free atom in the DFT code (1 atoms): 48 s on 8 vCPUs (AMD EPYC).", "HSE06+D3(BJ) single point of a clean slab, for its band edges, in the DFT code (96 atoms): 11 s on one H200.", "HSE06+D3(BJ) single points, with the search for lower states, in the DFT code (97 atoms): 138 s on one H200."]}